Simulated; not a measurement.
{"title": "HCl breaking the Si–O back bond of (*O)₃Si(OSi(CH₃)₃), on amorphous SiO₂ with 2.1 OSiMe₃ and 2.1 OH per nm², at site 1", "sort": "cleavage of a back bond", "process": "chemical etching, by neutral molecules or atoms in a vacuum, with no ions, light or solvent", "equation": "(*O)₃Si(OSi(CH₃)₃) + HCl(g) → (*O)₂SiCl(OSi(CH₃)₃) + *OH", "notation": "A star marks an atom that is bound to the rest of the solid, a dot a dangling bond, and (g) one molecule or atom in the gas.", "surface": "amorphous SiO₂ with 2.1 OSiMe₃ and 2.1 OH per nm². The values are those of this slab's site 1 alone, and a glass's other sites can differ widely, even with the same formula.", "molecules": ["HCl, hydrogen chloride"], "series": [{"series": "A molecule breaks one of a surface atom's bonds (the proton's relay: none; the surface: amorphous SiO₂ with 2.1 OSiMe₃ and 2.1 OH per nm²; the site: 1; the bond: to *O (a back bond); the atom's end groups: (OSi(CH₃)₃); the atom's bonds to the solid: 3)", "what_changes": "the etchant", "here": "HCl"}], "method": {"slab": "The slab was cut from a glass that the learned potential PET-MAD-S 1.6 quenched from the melt, and that r²SCAN+rVV10 relaxed to zero stress. Its lower part is held, and the cut bonds there are capped with H or OH. That potential chose which silanols to condense, and annealed the top, and r²SCAN+rVV10 then chose among several forms. SiMe₃ took the place of H in half of the silanols. For this record DFT relaxed all but the 34 held atoms of the slab's 137 (Si₃₂C₉H₃₆O₆₀), in a periodic cell of 12.05 by 12.04 Å at 91° (1.45 nm²) that is 27.5 Å high. The cell's sides and the held atoms' places were set beforehand, with our DFT code, another plane-wave PAW code.", "dft": "Plane-wave PAW DFT in VASP 6.6.1, with a cutoff of 500 eV, the Γ point alone, Gaussian smearing of 0.01 eV and a dipole correction. Each gas is one molecule in a box, at the same cutoff. The PAW datasets are VASP's C_GW_new, Cl_h, H_GW, O_GW_new and Si, whose projectors are applied in real space on slabs. Structures were converged on r²SCAN+rVV10's own forces, to 0.03 eV/Å unless a doubt says otherwise, by our optimiser, in which a learned potential only chooses the next point. Each energy is then a single point from a fresh start, with its total moment held at a whole number. Where a closed shell on a slab had orbitals that polarise easily, or a narrow gap, a start with opposed moments was tried too, and a triplet if that won, if the gap was narrow or, in r²SCAN+rVV10, if one atom had filled and empty levels close together. A molecule with a small gap was tried at other total moments. Other methods began from r²SCAN+rVV10's moments, and on a slab kept an open shell's total. The lowest state is given, and that search can miss a lower one. The values in HSE06-D3(BJ), rev-vdW-DF2 and RPBE are such single points on r²SCAN+rVV10's structures, and not those methods' own minima or saddles. RPBE has no dispersion term, so can put a state that dispersion binds, as it does a large adsorbed molecule, far too high. Short launches in RPBE start each run, seed its spins, and print the charges of r²SCAN+rVV10's orbitals, which they then hold still. Their energies and forces, of which VASP can warn, aren't used. HSE06's exact exchange is on VASP's coarser grid (PRECFOCK = Fast), which by an estimate puts about 1% of such cases off by 0.02 to 0.05 eV, or over 10% of a small value.", "search": "Paths were searched with the potential PET-MAD (PET-MAD-S 1.6, learned from r²SCAN without spin), with D3(BJ) added. From 3 choices of reacting atoms it relaxed 144 poses with the bonds half made, tried to climb from 19 of them to saddles, and drove the bonds from 26 other starts, and found 15 paths, repeats included. 5 of the lowest paths were then tried in DFT. The record gives one that runs downhill from the gas if there is one, and otherwise the lowest, preferring those without side reactions. Each saddle has a negative curvature in DFT, and was followed down on both sides. A lower path, or another reaction altogether, may exist. Any barrier between the gas and the path's start wasn't searched for in DFT. Beside those counts, a second search from 40 new starts, with another learned potential, offered DFT no further path. The lowest product was also sought by a second search, from new starts.", "clusters": "A value “on a cluster” is the slab's in HSE06-D3(BJ), plus the named method's less HSE06-D3(BJ)'s on H7ClO4Si2, which is cut from each structure around the reacting atoms, with H on its 6 cut bonds. A gas is its own cluster. Those runs are PySCF's, all-electron and scalar-relativistic (X2C), with density fitting and no counterpoise correction. The functionals are in x2c-TZVPPall with added diffuse functions, and the VV10 and rVV10 terms are evaluated on densities that were converged without them. CCSD(T) is on restricted Hartree–Fock orbitals in x2c-TZVPPall, with a frozen core, and without the empty natural orbitals that MP2 and HSE06 hardly fill. MP2 adds those orbitals and the step to x2c-QZVPPall with diffuse functions, without extrapolating. Whatever the cluster leaves out, such as most of a molecule's binding by dispersion, stays the hybrid's. As a test of the cut, the change from r²SCAN+rVV10 to HSE06-D3(BJ) in the barrier differs by 0.05 eV between cluster and slab, or 3% of that value. In six steps of deposition, ωB97M-V's values on a cluster lay a mean 0.07 eV (6%) from its values on the whole slab in our DFT code, mostly binding more, and 0.19 eV (25%) for one adsorption.", "zero_point_terms": "They are harmonic, from the vibrations of 8 atoms at and around the reacting bonds, with all the others held. DFT's are from central differences of 0.03 Å, which soften the turning of an X–H, so that a free H₂'s or HF's reads up to about 200i cm⁻¹. "}, "known_errors": ["Where 17 saddles from the same search were set against experiments, mostly for small molecules on silicon and metals, r²SCAN+rVV10's energy from the gas was off by 0.38 eV on average (70% of their mean size), and too low in 16. On those molecules ωB97M-V (7%) and CCSD(T) (5%) met our marks. The highest step of one atom's removal didn't predict the measured activation energies of eight whole etches of Si and SiO₂, and missed our mark. Three of those, all by halogens or their atoms, had a stage for which no path to a stable product was found, and the other five were off by 0.8 eV on average (about 80%). These checks, and any counts of repeated searches, are from calculations in our DFT code, another code. The quickest 26 of 28 steps that were searched afresh in both codes had the same sort of outcome, though in one a search found only a part of the path. Their r²SCAN+rVV10 barriers and other energies differed by a mean 0.018 eV (under 2%), and by at most 0.05 eV but for two reaction energies (0.13 and 0.28 eV), whose searches probably found different products. The other 2 weren't compared.", "In a random 44 steps with a whole barrier, a harder search from another seed moved that by a mean 0.04 eV (3%), and lowered no highest saddle by over 0.05 eV, but in two it found only a barrier 0.3 or 0.5 eV (5 or 48%) higher. Of eight with a partial or stray path, it lowered one by 1.05 eV (75% of those barriers' mean). Of 11 with no barrier, it gave a saddle in one. ", "Energies are electronic ones, extrapolated to no smearing, with no zero-point, thermal or entropy terms and no spin–orbit coupling. They hold for this slab and coverage, and the slab's size wasn't varied for this case."], "doubts": ["This is one patch of 1.5 nm² of one glass, whose sites differ from each other and from other patches'. It has strained small rings, and hollows about 5 Å deep."], "reacting_bonds": {"mechanism_searched": "The reacting Si atom gains Cl, and the O atom from which it parts gains H.", "site_and_mechanism": "directly", "bonds_to_form": ["Si79–Cl138", "O68–H139"], "bonds_to_break": ["Cl138–H139", "Si79–O68"]}, "outcome": "One saddle was found on the path.", "values": [{"quantity": "barrier", "definition": "The energy of the saddle less that of the adsorbed complex. The path itself starts 0.36 eV above the latter, and no barrier between those two was calculated.", "eV": {"r²SCAN+rVV10": 1.54, "CCSD(T) on a cluster": 1.82, "HSE06-D3(BJ)": 1.62, "rev-vdW-DF2": 1.49, "RPBE": 1.84, "ωB97M-V on a cluster": 1.65}, "agreement": "The slab's 3 methods with dispersion span 0.13 eV, or 8% of r²SCAN+rVV10's value.", "zero_point_term_to_add_eV": {"r²SCAN+rVV10": 0.04}}, {"quantity": "saddle's energy from the gas", "definition": "The energy of the saddle less that of the reactants apart. It's negative where the saddle lies below the gas's level.", "eV": {"r²SCAN+rVV10": 1.17, "CCSD(T) on a cluster": 1.47, "HSE06-D3(BJ)": 1.26, "rev-vdW-DF2": 1.13, "RPBE": 1.82, "ωB97M-V on a cluster": 1.3}, "agreement": "The slab's 3 methods with dispersion agree on the sign, and span 0.13 eV, or 11% of r²SCAN+rVV10's value. RPBE, without dispersion, has the same sign as r²SCAN+rVV10.", "zero_point_term_to_add_eV": {"r²SCAN+rVV10": 0.09}}, {"quantity": "reverse barrier", "definition": "The energy of the saddle less that of the path's end.", "eV": {"r²SCAN+rVV10": 2.15, "CCSD(T) on a cluster": 2.28, "HSE06-D3(BJ)": 2.2, "rev-vdW-DF2": 2.05, "RPBE": 2.81, "ωB97M-V on a cluster": 2.19}, "agreement": "The slab's 3 methods with dispersion span 0.15 eV, or 7% of r²SCAN+rVV10's value.", "zero_point_term_to_add_eV": {"r²SCAN+rVV10": -0.02}}, {"quantity": "adsorption energy", "definition": "The energy of the adsorbed complex less that of the reactants apart. It's negative where the gas binds, before it reacts. Only places near the reacting sites were searched.", "eV": {"r²SCAN+rVV10": -0.37, "CCSD(T) on a cluster": -0.35, "HSE06-D3(BJ)": -0.36, "rev-vdW-DF2": -0.36, "RPBE": -0.01, "ωB97M-V on a cluster": -0.35}, "agreement": "The slab's 3 methods with dispersion agree on the sign, and span 0.01 eV, or 3% of r²SCAN+rVV10's value.", "zero_point_term_to_add_eV": {"r²SCAN+rVV10": 0.05}}, {"quantity": "reaction energy", "definition": "The energy of the path's end less that of the reactants apart. It's negative where the step releases energy. The product is the minimum in which this path ends, and may not be the lowest.", "eV": {"r²SCAN+rVV10": -0.98, "CCSD(T) on a cluster": -0.81, "HSE06-D3(BJ)": -0.95, "rev-vdW-DF2": -0.92, "RPBE": -0.99, "ωB97M-V on a cluster": -0.89}, "agreement": "The slab's 3 methods with dispersion agree on the sign, and span 0.06 eV, or 6% of r²SCAN+rVV10's value. RPBE, without dispersion, has the same sign as r²SCAN+rVV10.", "zero_point_term_to_add_eV": {"r²SCAN+rVV10": 0.11}}], "rate_constants": {"about": "log₁₀ of rates in s⁻¹ over one saddle at one site, by harmonic transition-state theory. Each takes its method's energies, and r²SCAN+rVV10's quantum vibrations of the atoms that the zero-point terms cover, with those under 50 cm⁻¹ raised to that. The spread is that of the methods with dispersion. It isn't the whole error, since tunnelling, other paths, anharmonic motion and the other atoms' entropy are left out. None is given where a barrier is too low for the theory, or from a molecule that the method binds by under 3kT. They haven't been checked against measurements, and aren't rates of growth or etching.", "tables": [{"of": "From the gas over the saddle. It's for a free site and an ideal gas at 1 Torr, and holds while adsorbed molecules mostly desorb again. None is given where they would mostly fill the site.", "rates": [{"celsius": 25, "log10_per_second": {"r²SCAN+rVV10": -18.8, "CCSD(T) on a cluster": -24.0, "HSE06-D3(BJ)": -20.3, "rev-vdW-DF2": -18.1, "RPBE": -29.8, "ωB97M-V on a cluster": -21.1}, "spread_in_decades": 5.9}, {"celsius": 250, "log10_per_second": {"r²SCAN+rVV10": -9.7, "CCSD(T) on a cluster": -12.6, "HSE06-D3(BJ)": -10.5, "rev-vdW-DF2": -9.3, "RPBE": -16.0, "ωB97M-V on a cluster": -11.0}, "spread_in_decades": 3.3}, {"celsius": 600, "log10_per_second": {"r²SCAN+rVV10": -4.7, "CCSD(T) on a cluster": -6.5, "HSE06-D3(BJ)": -5.3, "rev-vdW-DF2": -4.5, "RPBE": -8.5, "ωB97M-V on a cluster": -5.5}, "spread_in_decades": 2.0}]}, {"of": "From the adsorbed complex over the saddle. The molecule can desorb instead, so this doesn't rank gases by how readily they react.", "rates": [{"celsius": 25, "log10_per_second": {"r²SCAN+rVV10": -14.7, "CCSD(T) on a cluster": -19.5, "HSE06-D3(BJ)": -16.1, "rev-vdW-DF2": -13.9, "RPBE": null, "ωB97M-V on a cluster": -16.7}, "spread_in_decades": 5.6}, {"celsius": 250, "log10_per_second": {"r²SCAN+rVV10": -3.2, "CCSD(T) on a cluster": -6.0, "HSE06-D3(BJ)": -4.0, "rev-vdW-DF2": -2.8, "RPBE": null, "ωB97M-V on a cluster": -4.3}, "spread_in_decades": 3.2}, {"celsius": 600, "log10_per_second": {"r²SCAN+rVV10": 2.9, "CCSD(T) on a cluster": 1.2, "HSE06-D3(BJ)": 2.4, "rev-vdW-DF2": 3.1, "RPBE": null, "ωB97M-V on a cluster": 2.2}, "spread_in_decades": 1.9}]}, {"of": "Backwards from the path's end over the saddle.", "rates": [{"celsius": 25, "log10_per_second": {"r²SCAN+rVV10": -23.7, "CCSD(T) on a cluster": -26.0, "HSE06-D3(BJ)": -24.7, "rev-vdW-DF2": -22.1, "RPBE": -35.0, "ωB97M-V on a cluster": -24.4}, "spread_in_decades": 3.9}, {"celsius": 250, "log10_per_second": {"r²SCAN+rVV10": -8.3, "CCSD(T) on a cluster": -9.6, "HSE06-D3(BJ)": -8.9, "rev-vdW-DF2": -7.4, "RPBE": -14.7, "ωB97M-V on a cluster": -8.7}, "spread_in_decades": 2.2}, {"celsius": 600, "log10_per_second": {"r²SCAN+rVV10": -0.1, "CCSD(T) on a cluster": -0.9, "HSE06-D3(BJ)": -0.5, "rev-vdW-DF2": 0.4, "RPBE": -4.0, "ωB97M-V on a cluster": -0.4}, "spread_in_decades": 1.3}]}]}, "notes": ["A separate search over sites and conformers found no product of this equation alone that lies more than 0.05 eV below this path's."], "states": {"about": "All of these are r²SCAN+rVV10's, unless a key names another method. An atom's number is its place in the cell, and a bonded neighbour is any atom within about 1.3 times the sum of the covalent radii, which at a saddle can be a mere contact. Energies count from the surface before the step, with any arriving gas far away. An imaginary wavenumber is from DFT's curvature along a direction that the optimiser's model gave, so its size is roughly a lower limit. Stiff vibrations are the harmonic ones above 1300 cm⁻¹, of the atoms around the reacting bonds alone. A slab's gap and edges are those of the whole thin slab at its k-points, surface states and underside included, so they aren't the material's own. Where a molecule has no bound empty level, its LUMO is a state of its box. The dipole is the whole cell's, and is positive where its positive end is on top. Bader's charges are from VASP's smooth valence density, in basins that critic2 found, and in tests lay up to 0.23 e from those of our DFT code (about 6% of Si's, and 10% of H's). ", "in_order": [{"state": "the surface before the step", "is": "a minimum", "lengths_Å": {"Si79–O68": 1.65}, "bonded_neighbours_Å": {"O68": "Si62 1.62, Si79 1.65", "Si79": "O96 1.59, O70 1.61, O80 1.65, O68 1.65"}, "bader_charges_e": {"O68": -1.62, "Si79": 3.24}, "gap_eV": {"r²SCAN+rVV10": 5.6, "HSE06-D3(BJ)": 6.5}, "band_edges_from_the_vacuum_eV": {"r²SCAN+rVV10": {"highest_filled": -7.0, "lowest_empty": -1.4}, "HSE06-D3(BJ)": {"highest_filled": -7.68, "lowest_empty": -1.18}}, "dipole_e_Å": -0.08, "angles_deg": {"Si79–O68–Si62": 126}}, {"state": "the arriving gas", "is": "a molecule of HCl", "lengths_Å": {"Cl138–H139": 1.28}, "stiff_vibrations_per_cm": [2979], "bonded_neighbours_Å": {"Cl138": "H139 1.28", "H139": "Cl138 1.28"}, "bader_charges_e": {"Cl138": -0.3, "H139": 0.3}, "homo_lumo_gap_eV": {"r²SCAN+rVV10": 7.79, "HSE06-D3(BJ)": 8.3}}, {"state": "the adsorbed complex", "is": "a minimum off the path, the lowest that was found with the gas whole, which may lie at another site", "energy_eV": -0.37, "lengths_Å": {"Cl138–H139": 1.31, "H139–O92": 1.77, "H139–Si72": 2.8}, "stiff_vibrations_per_cm": [2488], "bonded_neighbours_Å": {"Si72": "O94 1.59, O70 1.62, O60 1.64, O92 1.64", "O92": "H93 0.97, Si72 1.64", "Cl138": "H139 1.31", "H139": "Cl138 1.31"}, "bader_charges_e": {"Si72": 3.24, "O92": -1.48, "Cl138": -0.44, "H139": 0.4, "sum over the atoms from the gas": -0.03}, "gap_eV": {"r²SCAN+rVV10": 5.4, "HSE06-D3(BJ)": 6.29}, "dipole_e_Å": -0.38}, {"state": "the path's start", "is": "a minimum", "energy_eV": -0.01, "lengths_Å": {"Si79–Cl138": 3.71, "O68–H139": 3.64, "Cl138–H139": 1.3, "Si79–O68": 1.64}}, {"state": "the saddle", "is": "a saddle", "energy_eV": 1.17, "lengths_Å": {"Si79–Cl138": 2.43, "O68–H139": 1.0, "Cl138–H139": 1.96, "Si79–O68": 2.0}, "angles_deg": {"H139–Cl138–Si79": 63, "O68–Si79–Cl138": 73, "Cl138–H139–O68": 124, "Si79–O68–H139": 96}, "stiff_vibrations_per_cm": [3076], "bonded_neighbours_Å": {"O68": "H139 1.00, Si62 1.69, Si79 2.00", "Si79": "O96 1.60, O70 1.60, O80 1.67, O68 2.00, Cl138 2.43", "Cl138": "Si79 2.43", "H139": "O68 1.00"}, "bader_charges_e": {"O68": -1.54, "Si79": 3.16, "Cl138": -0.72, "H139": 0.69, "sum over the atoms from the gas": -0.04}, "gap_eV": {"r²SCAN+rVV10": 5.1, "HSE06-D3(BJ)": 6.01}, "dipole_e_Å": -0.26}, {"state": "the path's end", "is": "a minimum", "energy_eV": -0.98, "lengths_Å": {"Si79–Cl138": 2.04, "O68–H139": 0.96, "Cl138–H139": 4.43, "Si79–O68": 4.06}, "stiff_vibrations_per_cm": [3755], "bonded_neighbours_Å": {"O68": "H139 0.96, Si62 1.61", "Si79": "O96 1.59, O80 1.63, O70 1.63, Cl138 2.04", "Cl138": "Si79 2.04", "H139": "O68 0.96"}, "bader_charges_e": {"O68": -1.47, "Si79": 3.17, "Cl138": -0.76, "H139": 0.67, "sum over the atoms from the gas": -0.1}, "gap_eV": {"r²SCAN+rVV10": 5.58, "HSE06-D3(BJ)": 6.45}, "dipole_e_Å": -0.03}]}, "structures": {"about": "Positions in Å of the reacting groups and the atoms that hold them, with the vacuum along +z. The minima and saddles are r²SCAN+rVV10's. The slab is periodic in its plane, so two bonded atoms may be printed a cell apart.", "the path's start": "Si62 13.25 6.08 12.69; O68 11.73 6.02 13.28; O70 9.87 6.12 15.09; Si79 11.43 6.30 14.87; O80 12.03 7.78 15.28; O96 12.23 5.23 15.80; Cl138 9.98 3.48 16.80; H139 11.02 4.05 16.26", "the saddle": "Si62 13.28 6.10 12.78; O68 11.70 6.14 13.38; O70 9.60 7.07 15.09; Si79 11.09 6.51 15.26; O80 12.02 7.90 15.30; O96 11.61 5.86 16.63; Cl138 10.35 4.26 14.70; H139 11.14 5.32 13.25", "the path's end": "Si62 12.90 6.09 12.61; O68 11.32 5.90 12.40; O70 9.89 7.11 14.95; Si79 10.90 7.21 16.23; O80 12.08 8.28 15.88; O96 10.16 7.71 17.54; Cl138 11.79 5.39 16.54; H139 10.73 6.67 12.43"}, "run_times": ["search for the lowest product with the learned potential PET-MAD and D3(BJ) (139 atoms): 969 s on 16 vCPUs (AMD EPYC).", "search for the step's paths with the learned potential PET-MAD and D3(BJ) (139 atoms): 6,922 s on 16 vCPUs (Intel Xeon).", "starts for a second search with the learned potential PET-MAD and D3(BJ) (139 atoms): 697 s on 8 vCPUs (AMD EPYC).", "searches for saddles and their ends with a learned potential, and not DFT (139 atoms): 186 s on one shared H100.", "first guesses at the step's saddles with the learned potential PET-MAD and D3(BJ) (139 atoms): 445 s on 16 vCPUs (Intel Xeon).", "relaxations with a learned potential, and not DFT (139 atoms): 58 s on one shared H100.", "checks of the proposed structures with the learned potential PET-MAD and D3(BJ) (139 atoms): 44 s on 8 vCPUs (AMD EPYC).", "single points of a molecule or a capped cluster in HSE06-D3(BJ), ωB97M-V, r²SCAN+rVV10, in a triple-zeta basis, in PySCF, 5 runs (2 to 14 atoms): 6 to 177 s each on 8 vCPUs (AMD EPYC).", "CCSD(T) of a molecule or a capped cluster in a triple-zeta basis, with MP2 in a quadruple-zeta one, in PySCF, 2 runs (2 to 12 atoms): 8 to 182 s each on 8 vCPUs (AMD EPYC).", "CCSD(T) of a molecule or a capped cluster in a triple-zeta basis, with MP2 in a quadruple-zeta one, in PySCF, 3 runs (14 atoms): 186 to 201 s each on 16 vCPUs (AMD EPYC, Intel Xeon)."]}